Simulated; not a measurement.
{"series": "SiH4* + Cl* → SiH3* + HCl* on Rh(111)", "what_changes": "the layer that covers the face", "about": "These values are gathered from the members' own records, and the series may have further members that aren't given here. A pair of members is compared in the methods that have both. The methods disagree on it if two put it in opposite orders, each by more than any stated margin, and it's otherwise too close to tell if one is within that margin. Signs are counted likewise. A percentage is null where the mean size is within the margin. Agreement between methods doesn't show that they're right.", "quantities": [{"quantity": "the top above the reactants, in eV", "methods_and_checks": ["Plane-wave PAW DFT. rev-vdW-DF2 made the structures and vibrations, from starts that learned potentials proposed, and r²SCAN+rVV10, optB88-vdW and RPBE are single points on those structures. optB88-vdW is close kin to rev-vdW-DF2, so their agreement shows little. RPBE has no dispersion, so it binds large fragments too weakly, to the slab and to each other. A star marks what is adsorbed. Energies are electronic, with no zero-point energy unless they say so. PET-MAD ran with D3 dispersion. A covered cell keeps its whole layer, and no barrier to getting through that is counted. Against 15 barriers of small molecules on Ru, Rh, Ir and NiAl, derived from measurements (three are those of functionals that match molecular beams, one of them RPBE), the mean absolute error was 0.41 eV (46% of the mean size) in rev-vdW-DF2, 0.50 (55%) in r²SCAN+rVV10, 0.35 (39%) in optB88-vdW and 0.16 (18%) in RPBE. On average rev-vdW-DF2 put the 7 from the gas 0.56 eV (77%) too low, the 5 splittings on the surface 0.29 eV (31%) too low and the 3 recombinations 0.28 eV (22%) too high. In rev-vdW-DF2, 29 differences between them of over 0.2 eV (0.87 on average) were 58% off, and 86% had the right sign. So rev-vdW-DF2 missed our pass mark (0.2 eV and 25%, with differences under 50% off and 85% right in sign). RPBE met it. Trends between faces are barely tested. No measured case had a halogen, a precursor or a large ligand, or was on Mo or a silicide. That check is of clean faces. Among spectators only two values were checked, water's binding among O on Ru and CO's barrier to burning among O on Rh (with 0.44 of a layer, against the measured 0.5), and the mean absolute error was 0.18 eV (20% of the mean size) in rev-vdW-DF2, 0.33 (37%) in r²SCAN+rVV10, 0.18 (21%) in optB88-vdW and 0.27 (30%) in RPBE. These are too few for a pass."], "members": [{"member": "Cl*, 4 in the cell, or 4.0 a nm²", "note": "The reactants are still whole on both sides of this saddle, so it only changes how they're bound. Its own record lists doubts.", "r²SCAN+rVV10": 0.25, "optB88-vdW": 0.18, "RPBE": 0.17}, {"member": "Cl*, 6 in the cell, or 6.0 a nm²", "note": "Its own record lists doubts.", "rev-vdW-DF2": 0.66, "r²SCAN+rVV10": 0.75, "optB88-vdW": 0.67, "RPBE": 0.57}]}]}